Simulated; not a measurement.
{"formula": "RbCl", "space_group": "Fm-3m", "property": "the elastic constants, and the bulk, shear and Young's moduli", "method": {"name": "small strains, starting from the crystal as relaxed in r²SCAN+D4", "program": "our DFT code", "run_in": "r²SCAN+D4", "as_run": ["Our DFT code strained the relaxed crystal, in r²SCAN+D4."], "in_general": "The cell is strained slightly along each independent direction, its atoms are relaxed, and the elastic constants are read from the stresses, in the ground state's own method and magnetic order. The moduli are Hill's means for a dense polycrystal at 0 K. They say how a perfect crystal gives at first, and nothing of when it yields or breaks. Our DFT code, VASP or ABINIT gives the forces and stresses, and our own scripts fit the constants to them. Outside our DFT code they also relax the atoms, and they correct VASP's stress for its cutoff."}, "notes": ["Our DFT code strained the relaxed crystal, in r²SCAN+D4."], "caution": "Some of these results are doubtful; see the notes after them.", "structure": {"cell": {"a": 6.59}, "sites": [["Rb", "4a", 0, 0, 0], ["Cl", "4b", 0.5, 0.5, 0.5]], "relaxed_in": "r²SCAN+D4", "starting_structure": "a measured one from the Crystallography Open Database"}, "values": {"bulk_modulus_in_GPa": 17, "shear_modulus_in_GPa": 8, "Young's_modulus_in_GPa": 22}, "notes_on_the_results": {"notes": ["Elastic constants in GPa (atoms relaxed under strains of about 1%): C₁₁ = 42.4, C₁₂ = 4.9, C₄₄ = 4.7.", "A polycrystal, by Hill's mean: bulk modulus 17.4 GPa, shear modulus 8.5 GPa, Young's modulus 21.9 GPa, Poisson's ratio 0.29. The crystal is so anisotropic that the mean is only a rough guide, since Reuss's and Voigt's bounds put the shear modulus between 6.7 and 10.3 GPa.", "A scan of these strained cells with the program dftd4 found no sharp step in D4."]}, "run_times": {"this_calculation": ["Our DFT code, r²SCAN+D4 relaxation in a fixed cell for the elastic constants, 3 runs (2 atoms, 7×7×7 k-mesh, 1 step): 1 to 4 s each on 4 vCPUs, summing to 9 s.", "dftd4, D4 dispersion coefficients under strain (2 atoms): 1 s on 4 vCPUs (AMD EPYC).", "Together these used 40 vCPU-seconds."]}}